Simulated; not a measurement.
{"formula": "Pt2TeSe", "space_group": "R3m", "property": "relaxed structure and formation energy", "method": {"name": "r²SCAN+rVV10", "program": "our DFT code", "known_error": "On layered crystals in our tests, it missed measured formation enthalpies by 0.08 eV per atom and volumes by 1.9% on average. Its competing phases and elements may have used any of our builds. Put on one zero, their energies agreed within 0.13 meV per atom in nine of ten, but about one magnetic run in fifty ended in another state."}, "notes": ["A learned potential took the relaxation's first steps, and DFT finished it. No distortion of lower symmetry was looked for, except any that an order of spins or orbitals brings, so the crystal may be unstable against one.", "The values with spin–orbit coupling rest on a further run, with no atom moved. All the others leave it out. In our tests on six compounds, our DFT code and VASP differed by 0.01 eV per atom on average in the coupling's effect on the formation energy.", "The hull is built from a list of measured and predicted phases of these elements, in the same method. Most of those were relaxed by a learned potential and then loosely by DFT, which in a few left the potential's cell as it was.", "In our tests the cohesive energies of 22 transition metals missed by 0.4 eV per atom on average, and a compound carries its elements' errors in proportion.", "The states at the Fermi level are averaged over about 0.1 eV.", "A label such as Pt1 counts that element's sites, in the structure's order.", "The formation energy is relative to fcc Pt, trigonal Te and trigonal Se.", "Our list of phases has no other structure of this formula, so none was compared."], "values": {"formation_energy_eV_per_atom": -0.329, "energy_above_hull_meV_per_atom": 53, "cohesive_energy_eV_per_atom": 4.69, "band_gap_eV": 0.0, "states_at_fermi_level_per_eV_per_atom": 0.48, "unenhanced_sommerfeld_coefficient_mJ_per_K2_per_mol_of_atoms": 1.13, "density_g_per_cm3": 11.67, "volume_Å3_per_atom": 21.23, "magnetic_order": "none", "formation_energy_with_spin_orbit_eV_per_atom": -0.309, "band_gap_with_spin_orbit_eV": 0.0, "states_at_fermi_level_with_spin_orbit_per_eV_per_atom": 0.49, "dimensions_of_bonding": 2, "is_polar": true, "nearest_neighbours_Å": {"Pt–Se": 2.46, "Pt–Te": 2.58}, "neighbours": {"Pt1": "3 Se at 2.46 Å and 3 Pt at 2.70 Å", "Pt2": "3 Te at 2.58 Å and 3 Pt at 2.70 Å", "Te": "3 Pt at 2.58 Å", "Se": "3 Pt at 2.46 Å"}, "lowest_mixture_of_other_formulas": [{"formula": "Pt5Se4", "space_group": "P2_1/c", "share_of_atoms": 0.562, "formation_energy_eV_per_atom": -0.362, "structure_is_from": "the Materials Project"}, {"formula": "Pt3Te4", "space_group": "R-3m", "share_of_atoms": 0.438, "formation_energy_eV_per_atom": -0.408, "structure_is_from": "the Materials Project"}], "energy_above_that_mixture_meV_per_atom": 53}, "structure": {"cell": {"a": 3.848, "c": 19.864}, "sites": [["Pt", "3a", 0, 0, 0], ["Pt", "3a", 0, 0, 0.2559], ["Te", "3a", 0, 0, 0.5229], ["Se", "3a", 0, 0, 0.7204]], "relaxed_in": "r²SCAN+rVV10", "before_relaxation": {"source": "a calculated one from the Alexandria database", "space_group": "R3m", "cell": {"a": 3.905, "c": 20.156}, "sites": [["Pt", "3a", 0, 0, 0], ["Pt", "3a", 0, 0, 0.2566], ["Te", "3a", 0, 0, 0.5247], ["Se", "3a", 0, 0, 0.7189]]}}, "notes_on_the_results": {"notes": ["Through its 3 Se, Pt1 shares corners with 6 Pt (Pt–Se–Pt 103°). Through its 3 Te, Pt2 shares corners with 6 Pt (Pt–Te–Pt 96°).", "The strongest bonds, judged by their lengths, form layers, and the shortest contact between those is Te–Se at 3.50 Å.", "No lower state came from starting with parallel spins."]}, "run_times": {"relaxation_and_ground_state": ["The learned potential PET-MAD, first guess at the structure, which DFT may not use (4 atoms): 38 s on 4 vCPUs (AMD EPYC).", "Our DFT code, r²SCAN+rVV10 single point, 4 runs (4 atoms): from 7 s (400 k-points, light settings) to 14 s (400 k-points, spin-polarised, light settings) on 4 vCPUs (AMD EPYC), summing to 42 s.", "Our DFT code, r²SCAN+rVV10 relaxation (4 atoms, 500 k-points, 7 steps): 24 s on 4 vCPUs (AMD EPYC).", "Our DFT code, r²SCAN+rVV10 relaxation (4 atoms, 2,916 k-points, 7 steps): 23 s on 16 vCPUs (AMD EPYC).", "Our DFT code, r²SCAN+rVV10 single point with band energies (4 atoms, 500 k-points, bands at 300 k-points): 16 s on 4 vCPUs (AMD EPYC).", "Our DFT code, r²SCAN+rVV10 single point with density of states (4 atoms, 1,728 k-points): 17 s on 4 vCPUs (AMD EPYC).", "Our DFT code, r²SCAN+rVV10+SOC single point with density of states (4 atoms, 1,728 k-points): 16 s on 16 vCPUs (AMD EPYC).", "Together these used 20 vCPU-minutes."]}}